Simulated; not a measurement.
{"formula": "Rb2Ag4S3", "space_group": "C2/m", "property": "point defect", "of": {"defect": "Rb on Ag's site", "site": ["Ag", "4i", 0.4813, 0, 0.8688]}, "method": {"name": "r²SCAN supercell at one k-point, searched from several starting structures in PBEsol, corrected for its size, and set against HSE06's band edges", "program": "VASP 6.6.1, with our DFT code for the band edges and the permittivity, and pydefect 0.10.1 for the correction"}, "notes": ["An electron that might trap itself beside it wasn't sought. Only the nearest neighbours are listed, so longer bonds may be left out.", "The remaining notes are on the crystal's structure and ground state.", "r²SCAN puts Cu's and Ag's filled d levels too high, so such a compound's gap is typically 0.6 to 1.1 eV too narrow, and can close."], "caution": "Some of these results are doubtful; see the notes after them.", "values": {"stable_charges": null, "transition_levels": null, "formation_energy_with_fermi_level_at_valence_band_top_eV": null, "formation_energy_with_fermi_level_in_mid_gap_eV": null}, "structure": {"cell": {"a": 18.093, "b": 4.3, "c": 11.851, "beta": 108.39}, "sites": [["Rb", "4i", 0.1688, 0, 0.3407], ["Rb", "4i", 0.3113, 0, 0.1581], ["Ag", "4i", 0.0841, 0, 0.5833], ["Ag", "4i", 0.0873, 0, 0.0079], ["Ag", "4i", 0.4813, 0, 0.8688], ["Ag", "4i", 0.4882, 0, 0.6258], ["S", "4i", 0.0324, 0, 0.7742], ["S", "4i", 0.347, 0, 0.8929], ["S", "4i", 0.3614, 0, 0.4596]], "relaxed_in": "r²SCAN", "starting_structure": "a calculated one from the Materials Project"}, "ground_state": {"method": "r²SCAN", "program": "our DFT code", "energy_above_hull_meV_per_atom": 1, "magnetic_order": "none"}, "notes_on_the_results": {"notes": ["Charges from +2 to −2 were calculated, in a supercell of 54 atoms whose images lie 11.1 Å apart. There, at one mean-value k-point, away from Γ, VASP relaxed 17 defect structures with PBEsol, and then, with r²SCAN, the best at each charge that the defect held. A relaxation stops, often at its first step in the second functional, once it is predicted to gain under 4 meV more in the first or 8 meV in the second, and that gain is counted. One that runs out of steps may have up to 50 meV left. The size correction (after Kumagai and Oba) uses a static permittivity of 8 to 22 by axis, from our DFT code's perturbation theory with r²SCAN. That functional gives this crystal a direct gap of only 0.44 eV, so the permittivity is a rough one, from a coarse k-mesh that avoids the points of high symmetry. Of three sites it is on the one that is lowest at a charge of 0, by 0.03 and 0.39 eV in PBEsol. Its other charges were started only there, and on another site its levels may differ. Of the four sites that Ag has, only three were calculated.", "The band edges are HSE06's, by our DFT code, 0.9 eV apart. Aligned by the mean electrostatic potential, HSE06's valence-band top lies 0.42 eV below r²SCAN's, and its conduction-band bottom 0.10 eV above r²SCAN's, whose gap is 0.42 eV with the supercell's settings. Unless it is said below, a deep level stays put while those edges move, so its depth changes by that edge's shift.", "The defect's levels aren't settled, since at a charge of +2 the whole cell rearranged. Started from the same rearrangement, the perfect supercell gains nothing that matters in PBEsol, so the rearrangement is the defect's own, and reaches too far for this cell.", "The study goes on without counting those runs of the defect, so none of the numbers below is settled. That leaves no calculated state at a charge of +2, though one there may be stable. It may lie far lower, so any formation energy below may be far too high, and any charge beyond those that were calculated is a guess. The states that are counted give no level in the gap.", "At a charge of 0, it has 4 S at 3.01 to 3.24 Å, 2 Ag at 3.21 Å and 2 Rb at 3.38 Å, where Ag had 3 S at 2.53 to 2.72 Å and 6 Ag at 2.92 to 3.07 Å (of which 4 Ag are now 4.03 to 4.17 Å away), and lies 1.5 Å off the site, and 2 Ag atoms have moved 1.3 to 1.7 Å off their sites.", "Formation energy, not settled: 0.98 eV with the Fermi level in mid-gap (0.98 eV at the valence-band top and 0.98 eV at the conduction-band bottom), under the conditions of growth that favour the defect most, with chemical potentials, counted from the elements at 0 K, of −1.82 eV for Rb and 0.00 eV for Ag, in equilibrium with solid RbAgS from Alexandria and solid RbAg₅S₃ from the Materials Project. These energies put the crystal 1 meV per atom above its competing phases of other formulas, which is within the functional's error, so it is taken as level with them, which narrows the chemical potentials' range or fixes them.", "At a charge of +2 at least one starting structure didn't settle, or rearranged the whole cell, and is left out.", "These further numbers aren't settled. A state at a charge of +2 isn't counted, since the whole cell rearranged. If it is counted, then by r²SCAN's own states, at +2 and 0, the uncounted state at a charge of +2 misses being stable by 2.11 eV. At a charge of +1 the search for a trapped hole found one that is bound by 0.02 eV, but only 15% of it lies on its leading atom. The distortion that traps the hole costs 0.28 eV, so that its light would peak at 0.64 eV."], "on_the_method": {"known_error": "This sort of defect wasn't checked systematically, but donors' levels deeper than 0.1 eV were 0.4 eV from measured ones on average, and anion vacancies' 0.6 eV; formation energies were 0.5 eV off for Schottky and Frenkel pairs, nearly all in halides, and a like calculation of neutral oxygen vacancies was 0.8 eV off."}}, "run_times": {"this_property": ["Our DFT code, r²SCAN single point (18 atoms, 24 k-points): 15 s on 4 vCPUs (AMD EPYC).", "Our DFT code, HSE06 single point, 2 runs (18 atoms, 60 k-points): 3.3 to 4.1 min each on 32 vCPUs (AMD EPYC).", "Our DFT code, r²SCAN single point with band energies (18 atoms, 60 k-points, bands at 4 k-points): 25 s on 4 vCPUs (AMD EPYC).", "Our DFT code, r²SCAN DFPT permittivity and Born charges with their ground state (18 atoms, 25 k-points): 4.7 min on 16 vCPUs (AMD EPYC).", "Our DFT code, r²SCAN DFPT Γ-point phonons with their ground state (18 atoms, 25 k-points): 23 min on 16 vCPUs (AMD EPYC).", "pydefect, finite-size charge corrections, 15 runs: 2 to 3 s each on 4 vCPUs (AMD EPYC), summing to 38 s.", "Its runs, timed or not, include those on the perfect crystal, and any on an element, but not those behind its hull of competing phases."]}}